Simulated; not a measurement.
{"formula": "W2NiP3", "space_group": "C2/m", "property": "surface energy and work function", "of": {"face": "(1 0 0)", "terminations": ["P, with 2 Ni at 0.23 Å beneath it as cut", "P, with W2P at 0.64 Å beneath it as cut"]}, "method": {"name": "r²SCAN on a slab", "program": "dft", "known_error": "In our r²SCAN tests, work functions were 0.2 eV too low on average and up to 0.7 (37 faces of 16 crystals), and five elements' mean surface energies within 21% of measurement; compounds' are untested."}, "notes": ["The slab has no spin, so any moment that Ni would take up at the face is left out.", "The surface stress is rough: in our test on one face of a metal, it went from 0.8 to 1.9 N/m with the mesh and the thickness.", "The slab's two sides differ, so its energy and stress are their means, and any pair of numbers is in the order of the terminations.", "The slab is bare and stoichiometric. A learned potential (PET-OMat) chose its cut and starting positions, from which r²SCAN relaxed it, with its middle held. A reconstruction may have been missed, and no other thickness was tried.", "The values leave out spin–orbit coupling."], "caution": "Some of these results are doubtful; see the notes after them.", "structure": {"cell": {"a": 12.579, "b": 3.268, "c": 8.471, "beta": 105.17}, "sites": [["W", "4i", 0.1747, 0, 0.8753], ["W", "4i", 0.3226, 0, 0.6314], ["Ni", "2a", 0, 0, 0], ["Ni", "2d", 0, 0.5, 0.5], ["P", "4i", 0.0193, 0, 0.3102], ["P", "4i", 0.3185, 0, 0.3448], ["P", "4i", 0.3746, 0, 0.9368]], "relaxed_in": "r²SCAN", "starting_structure": "a calculated one from the Materials Project", "slab": {"atoms": 48, "thickness_A": 12.1, "surface_cell": {"a": 3.27, "b": 16.94, "gamma": 90.0}}}, "values": {"mean_surface_energy_J_per_m2": 1.53, "work_function_eV": [5.13, 4.69], "mean_tensile_surface_stress_averaged_over_directions_N_per_m": 2.0, "outer_atoms_move_out_from_slab_middle_A": [{"P": {"least": -0.17, "greatest": 0.18}}, {"P": 0.04}]}, "ground_state": {"method": "r²SCAN", "program": "dft", "energy_above_hull_meV_per_atom": 45, "magnetic_order": "none"}, "notes_on_the_results": {"notes": ["Relaxing doubles the face's cell.", "It moves Ni atoms by up to 1.1 Å, so the values are of a face that has rearranged, and may no longer end as it was cut.", "The cut breaks 10.8 Ni–P (2.24 to 2.32 Å), 10.8 W–P (2.52 to 2.53 Å) and 7.2 W–Ni (2.68 to 2.74 Å) bonds per nm², for the two new faces together.", "Another cut of this face gives 1.52 J/m², as the mean of its two sides.", "Another cut of this face gives 1.56 J/m²."]}, "run_times": {"this_property": ["The learned potential PET-OMat, first guess at the structure, which DFT may not use (12 atoms): 9 s on 4 vCPUs (AMD EPYC).", "The learned potential PET-OMat, screening and relaxations of candidate slabs, 3 runs (at most 112 atoms): from 77 s (1 face) to 8.4 min (15 faces) on 16 vCPUs (AMD EPYC), summing to 11 min.", "r²SCAN relaxation in a fixed cell, 7 runs (cell with vacuum): from 63 s (24 atoms, 72 k-points, 6 steps) to 2.3 min (48 atoms, 36 k-points, 7 steps) on 16 vCPUs (AMD EPYC), summing to 11 min.", "r²SCAN single point, 13 runs: from 28 s (12 atoms, 1,224 k-points) to 2.6 min (48 atoms, 81 k-points, cell with vacuum) on 16 vCPUs (AMD EPYC), summing to 18 min.", "Together these used 11 vCPU-hours.", "These runs were for 7 cuts of its faces together."]}}